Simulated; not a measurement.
{"formula": "CsCdP3O9", "space_group": "Pnma", "property": "point defect", "of": {"defect": "Ho on Cd's site"}, "method": {"name": "r²SCAN supercell at one k-point, searched from several starting structures in PBEsol, corrected for its size, and set against HSE06's band edges, with the 4f electrons of Ho held in the core, as many as Ho³⁺ has", "program": "VASP 6.6.1, with our DFT code for the band edges and the permittivity, and pydefect 0.10.1 for the correction", "known_error": "This sort of defect wasn't checked systematically, but donors' levels deeper than 0.1 eV were 0.4 eV from measured ones on average, and anion vacancies' 0.6 eV; any level at which the 4f shell of Ho gains or loses an electron is missing, and so is any charge that needs one; formation energies were 0.5 eV off for Schottky and Frenkel pairs, nearly all in halides, and a like calculation of neutral oxygen vacancies was 0.8 eV off."}, "notes": ["Charges from +1 to −1 were calculated, in a supercell of 112 atoms whose images lie 12.2 Å apart. There, at one mean-value k-point, away from Γ, VASP relaxed ten defect structures with PBEsol, and then, with r²SCAN, the best at each charge that the defect held. A relaxation stops, often at its first step in the second functional, once it is predicted to gain under 4 meV more in the first or 8 meV in the second, and that gain is counted. One that runs out of steps may have up to 50 meV left. The size correction (after Kumagai and Oba) uses a static permittivity of 5.2 to 6.8 by axis.", "Only the nearest neighbours are listed, so longer bonds may be left out.", "The remaining notes are on the crystal's structure and ground state.", "The gap in r²SCAN is typically 20 to 30% too narrow, by our tests."], "caution": "Some of these results are doubtful; see the notes after them.", "structure": {"cell": {"a": 9.622, "b": 7.533, "c": 12.69}, "sites": [["Cs", "4c", 0.1141, 0.25, 0.0838], ["Cd", "4c", 0.4857, 0.25, 0.7212], ["P", "4c", 0.2042, 0.25, 0.5412], ["P", "8d", 0.2479, 0.0517, 0.3506], ["O", "4c", 0.0966, 0.25, 0.6237], ["O", "4c", 0.293, 0.25, 0.3159], ["O", "4c", 0.3553, 0.25, 0.5681], ["O", "8d", 0.121, 0.049, 0.8679], ["O", "8d", 0.1431, 0.5143, 0.2744], ["O", "8d", 0.1735, 0.0852, 0.4624]], "relaxed_in": "r²SCAN", "starting_structure": "a measured one from the Crystallography Open Database"}, "values": {"stable_charges": null, "transition_levels": null, "formation_energy_with_fermi_level_at_valence_band_top_eV": null, "formation_energy_with_fermi_level_in_mid_gap_eV": null}, "ground_state": {"method": "r²SCAN", "program": "our DFT code", "energy_above_hull_meV_per_atom": 0, "magnetic_order": "none"}, "notes_on_the_results": {"notes": ["The band edges are HSE06's, by our DFT code, 6.4 eV apart. Aligned by the mean electrostatic potential, HSE06's valence-band top lies 0.84 eV below r²SCAN's, and its conduction-band bottom 0.32 eV above r²SCAN's, whose gap is 5.26 eV with the supercell's settings. Unless it is said below, a deep level stays put while those edges move, so its depth changes by that edge's shift.", "The defect's levels aren't settled, since at a charge of −1 the whole cell rearranged. Started from the same rearrangement, the perfect supercell gains nothing that matters in PBEsol, so the rearrangement is the defect's own, and reaches too far for this cell.", "The study goes on without counting those runs of the defect, so none of the numbers below is settled. That leaves no calculated state at a charge of −1, though one there may be stable. It may lie far lower, so any formation energy below may be far too high, and any charge beyond those that were calculated is a guess. As the Fermi level rises through the gap, the defect's charge goes from +1 to 0. (+1/0) lies 5.03 eV above the valence-band top and 1.39 eV below the conduction-band bottom: its electron traps itself on and around one P (one with 4 O neighbours). That comes from the closed shell's own orbital, counted from the band edge, which avoids the self-interaction that spreads such a carrier. This level moves with that edge, so HSE06's shift is no part of its depth. In our tests an electron that spreads this far over its neighbours came out up to 1 eV deeper than in HSE06, where that charge often wasn't stable.", "At a charge of +1, it has 6 O at 2.22 to 2.25 Å, where Cd had 6 O at 2.24 to 2.31 Å. At a charge of 0 the defect has the trapped electron. 34% of its orbital is on one P, with 52% in all on three O nearby. The P's 4 bonds to O, of 1.47 to 1.60 Å, lengthen by between 0.04 and 0.54 Å. At one O, the angle between its two bonds closes from 165° to 132°.", "Formation energy, not settled: −0.40 eV with the Fermi level in mid-gap (−3.61 eV at the valence-band top and 1.42 eV at the conduction-band bottom), under the conditions of growth that favour the defect most, with chemical potentials, counted from the elements at 0 K, of −7.57 eV for Ho and −1.14 eV for Cd, in equilibrium with elemental P, solid CsPO₃ from the Materials Project, solid HoPO₄ from the Materials Project and solid HoP₃O₉ (structure by analogy). Where the energy is below zero, the defect would form until it had moved the Fermi level.", "At a charge of 0 the defect can capture a hole from the valence-band top, which frees 5.03 eV. Its luminescence isn't settled, since its levels aren't, so these numbers are only for information. The atoms then move, by 6.7 amu^½ Å in mass-weighted distance, and give 3.77 eV to phonons, so the emission peaks at 1.27 eV. Of that relaxation, 0.38 eV is the correction for the cell's size, mostly for the ions' polarisation beyond it. The motion and its forces are only those within the cell. By the forces that set off that motion, the phonons' mean energy is 51 meV, and so the Huang–Rhys factor is 74. That makes the band 1.03 eV wide at half its height in the cold, and 1.19 eV at 300 K. The two states' parabolas cross 0.11 eV up, which is the classical barrier to capture without light. Any error in HSE06's gap passes into these energies.", "At a charge of −1 at least one starting structure didn't settle, or rearranged the whole cell, and is left out. The 4f electrons of Ho are held in the core, so any band edge, level or trapping that they would bring is left out. At a charge of −1 the extra electrons spread widely from each of the search's usual starting structures that settled in PBEsol, whose conduction band lies too low. So four distorted starting structures were relaxed again at a k-point where that band lies 0.57 eV higher. The lowest structure that kept those electrons localised is the best at that charge back at the usual k-point, but its distortion reaches too far for this cell. A DX centre isn't ruled out.", "These further numbers aren't settled. A state at a charge of −1 isn't counted, since the whole cell rearranged. If it is counted, then by r²SCAN's own states, at +1 and −1, without the trapped one, (+1/−1) lies 0.69 eV below the conduction-band bottom."]}, "run_times": {"this_property": ["Our DFT code, r²SCAN single point (56 atoms, 12 k-points): 29 s on 4 vCPUs (AMD EPYC).", "Our DFT code, HSE06 single point with band energies (56 atoms, 8 k-points, bands at 1 k-point): 3.2 min on 32 vCPUs (AMD EPYC).", "Our DFT code, r²SCAN single point with band energies (56 atoms, 24 k-points, bands at 4 k-points): 18 s on 16 vCPUs (AMD EPYC).", "Our DFT code, r²SCAN DFPT Γ-point phonons, permittivity and Born charges with their ground state (56 atoms, 12 k-points, further k-points of its own for the field's response): 4.2 min on 16 vCPUs (AMD EPYC).", "pydefect, finite-size charge corrections, 19 runs: 2 to 4 s each on 4 vCPUs (AMD EPYC), summing to 48 s.", "Its runs, timed or not, include those on the perfect crystal, and any on an element, but not those behind its hull of competing phases."]}}